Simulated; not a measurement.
{"formula": "Sr3MoN4", "space_group": "C2/c", "property": "pair of antisites", "of": {"defect": "Mo and Sr on each other's sites", "charge": 0}, "method": {"name": "r²SCAN supercell, relaxed in a fixed cell", "program": "dft", "known_error": "It wasn't checked against measurement; in our tests larger cells changed it by up to 0.52 eV, and may change it by more where the two atoms aren't neighbours or leave their sites."}, "notes": ["Only the neutral defect was calculated, though in a crystal with a gap a charged one may cost less.", "An element's sites are numbered in the order in which the structure lists them.", "The remaining notes are on the crystal's structure and ground state.", "The gap in r²SCAN is typically 20 to 30% too narrow, by our tests."], "values": {"energy_to_exchange_two_nearby_atoms_eV": null}, "structure": {"cell": {"a": 17.855, "b": 10.307, "c": 9.899, "beta": 98}, "sites": [["Sr", "4e", 0, 0.0136, 0.25], ["Sr", "8f", 0.0219, 0.3392, 0.588], ["Sr", "8f", 0.1537, 0.2344, 0.0998], ["Sr", "8f", 0.1773, 0.1279, 0.4542], ["Sr", "8f", 0.1859, 0.4651, 0.7983], ["Mo", "4e", 0, 0.3346, 0.25], ["Mo", "8f", 0.1758, 0.1479, 0.7882], ["N", "8f", 0.0505, 0.2224, 0.3776], ["N", "8f", 0.065, 0.4335, 0.1568], ["N", "8f", 0.0978, 0.2536, 0.8359], ["N", "8f", 0.1396, 0.0023, 0.6921], ["N", "8f", 0.2348, 0.2468, 0.684], ["N", "8f", 0.2396, 0.0947, 0.9432]], "relaxed_in": "r²SCAN", "starting_structure": "a measured one from the Crystallography Open Database"}, "ground_state": {"method": "r²SCAN", "program": "dft", "energy_above_hull_meV_per_atom": 0, "magnetic_order": "none"}, "notes_on_the_results": {"notes": ["Its energy isn't settled. Of the 57 atoms over 5.1 Å away, it moves 1 by more than the 0.5 Å that is allowed. The largest such move is N's 1.23 Å, so the supercell may be too small for it, or the crystal unstable. In a supercell of 96 atoms that repeats every 10.3 Å, the calculation gave 5.07 eV for the exchange of Mo1–Sr2 (3.31 Å). A lone swap's energy in this crystal may be very different, so nothing here counts as a value. A learned potential (PET-OMat) gave DFT its first guess."]}, "run_times": {"this_property": ["The learned potential PET-OMat, relaxations of a supercell with an antisite pair (96 atoms, 14 defect positions): 2.9 min on 16 vCPUs (AMD EPYC).", "r²SCAN relaxation in a fixed cell, 6 runs (96 atoms, 4 k-points): from 33 s (7 steps) to 63 s (10 steps) on 16 vCPUs (AMD EPYC), summing to 4.4 min.", "r²SCAN single point, 13 runs: from 16 s (48 atoms, 30 k-points) to 79 s (96 atoms, 4 k-points, spin-polarised) on 16 vCPUs (AMD EPYC), summing to 9.4 min.", "r²SCAN single point (48 atoms, 2×2×2 k-mesh): 28 s on 4 vCPUs (AMD EPYC).", "Together these used 4.5 vCPU-hours.", "Its runs, timed or not, include those on the perfect crystal."]}}